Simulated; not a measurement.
{"formula": "Cs2AgBiBr6", "space_group": "Fm-3m", "property": "the electronic and static permittivities, Born charges and optical vibrations at Γ", "method": {"name": "the dielectric response, starting from the crystal as relaxed in PBE0", "program": "our DFT code", "run_in": "PBE0", "by_quantity": ["birefringence: PBE0, of the electrons alone, at long wavelengths; in size", "refractive index: PBE0, of the electrons alone, at long wavelengths"], "in_general": "Perturbation theory gives the electronic permittivity and, except in most magnets, the Born charges. Where it can't take the ground state's functional, another stands in. Harmonic vibrations give the ions' part. Against measurements, r²SCAN's electronic permittivity was typically 5% off (HSE06's 2%), at worst 31% high or 66% low, and the top frequency 3%. Across 120 crystals, r²SCAN's static permittivity was typically 4% off below 20, and 21% above. Our DFT code gives the electrons' response and force constants. A repeat uses VASP. Our own scripts take slopes where runs give only forces or Berry phases, impose symmetry and sum rules, find the modes, and apply Gonze and Lee's formulas.", "caveats": ["Our DFT code calculated the response to a field and the vibrations at Γ by perturbation theory in PBE0, for the relaxed crystal. The force constants come from a coarser k-mesh than usual, and are corrected by the change that r²SCAN shows between the two. The field's k-mesh was a little too coarse. So the response is corrected by two thirds of the change that r²SCAN shows from that mesh to a converged one, since HSE06's electronic permittivity changed by about that share in our tests."]}, "caution": "Some of these results are doubtful; see the notes after them.", "values": {"electronic_permittivity": 4.08, "static_permittivity": 16.4, "refractive_index": 2.021, "birefringence": 0, "lowest_optical_vibration_at_Γ_in_cm⁻¹": -17, "highest_vibration_at_Γ_without_the_longitudinal_shift_in_cm⁻¹": 173, "highest_vibration_at_Γ_with_the_longitudinal_shift_in_cm⁻¹": 173}, "structure": {"cell": {"a": 11.409}, "sites": [["Cs", "8c", 0.25, 0.25, 0.25], ["Ag", "4a", 0, 0, 0], ["Bi", "4b", 0.5, 0.5, 0.5], ["Br", "24e", 0.2501, 0, 0]], "relaxed_in": "PBE0", "starting_structure": "a calculated one from the Materials Project"}, "notes_on_the_results": {"notes": ["Our DFT code calculated the response to a field and the vibrations at Γ by perturbation theory in PBE0, for the relaxed crystal. The force constants come from a coarser k-mesh than usual, and are corrected by the change that r²SCAN shows between the two. The field's k-mesh was a little too coarse. So the response is corrected by two thirds of the change that r²SCAN shows from that mesh to a converged one, since HSE06's electronic permittivity changed by about that share in our tests. Uncorrected, its mean is 3.97.", "Electronic permittivity ε∞, with the ions held: 4.08. Well below the gap and above the vibrations, the mean gives a refractive index of 2.021.", "Born charges in e, as means over directions: Cs +1.33, Ag +1.96, Bi +4.81, Br −1.57 (principal values −3.19, −0.76 and −0.76).", "Static permittivity, with the ions free and the cell held: 16.4. Of the 12.3 that the ions add to the mean, 4.94 comes from the vibration at 30 cm⁻¹ (kinetic energy 75% Cs and 15% Br), 4.45 from that at 48 cm⁻¹ (50% Br and 42% Ag) and 2.59 from that at 129 cm⁻¹ (58% Br and 41% Bi). No mean frequency of the polar vibrations is given, since the lowest vibration came out imaginary.", "Optical vibrations at Γ, without the longitudinal shift, in cm⁻¹: 17i (×3), 30* (×3), 30 (×3), 40 (×3), 48* (×3), 66 (×3), 86* (×3), 129 (×2), 129* (×3), 173. Those marked * are infrared-active. The lowest one's kinetic energy is 100% Br, and the highest one's 100% Br. With the field that a long polar wave brings, the polar vibrations reach 171 cm⁻¹ at most, so the highest frequency is still the 173 of one that isn't polar.", "The lowest frequency is too near zero to tell whether the crystal would distort, since for such a vibration a real one under 20 cm⁻¹ can't be told from an imaginary one."], "on_the_method": {"caveats": ["No mean frequency of the polar vibrations is given, since the lowest vibration came out imaginary.", "The lowest frequency is too near zero to tell whether the crystal would distort, since for such a vibration a real one under 20 cm⁻¹ can't be told from an imaginary one."]}}, "run_times": {"this_calculation": ["Our DFT code, PBE0 DFPT Γ-point phonons with their ground state (10 atoms, 3×3×3 k-mesh): 9.3 min on 32 vCPUs (AMD EPYC).", "Our DFT code, r²SCAN DFPT Γ-point phonons with their ground state, 2 runs (10 atoms): 36 s (3×3×3 k-mesh) and 3.3 min (4×4×4 k-mesh) on 16 vCPUs (Intel Xeon).", "Our DFT code, PBE0 single point (10 atoms, 16 k-points): 22 s on 16 vCPUs (AMD EPYC).", "Our DFT code, PBE0 DFPT permittivity and Born charges with their ground state (10 atoms, 16 k-points): 39 s on 32 vCPUs (AMD EPYC).", "Our DFT code, r²SCAN DFPT permittivity and Born charges with their ground state (10 atoms, 16 k-points): 23 s on 4 vCPUs (AMD EPYC).", "Our DFT code, r²SCAN DFPT permittivity and Born charges with their ground state (10 atoms, 4×4×4 k-mesh, 4×4×4 k-mesh for the field's response in a reduced basis): 50 s on 16 vCPUs (AMD EPYC).", "Together these used 6.7 vCPU-hours."]}}